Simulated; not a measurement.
{"material": "amorphous Si₆₁Mg₃₉ oxide", "family": "silicate glasses and oxynitrides", "design": {"base": "Si", "second": "Mg", "second_percent": 39, "third": null, "third_percent": 0, "fourth": null, "fourth_percent": 0, "nitrogen": 0}, "nominal_atomic_percent": {"Mg": 14.94, "O": 61.69, "Si": 23.37}, "method": "One cell of this glass, which learned potentials quenched from the melt and DFT then relaxed. One cell's values scatter about the glass's. Springs kept the hot anions from pairing. So fast a quench leaves more disorder than a real glass has, and the composition may really crystallise or unmix. VASP then calculated the cells in r²SCAN+rVV10 at one k-point, without spin. A cell counts as relaxed if no force is over 0.15 eV/Å. A learned potential proposes how the ions follow a strain or a field, and directions in which it slides are pinned. That can leave one cell's modulus a fifth too high. The moduli are Voigt's averages, an upper bound. Neighbours are counted within 1.32 times the cation's usual distance to its three nearest anions, and their means are over the cations. The mean bond length averages each kind of bond's median. The formation energy is from the elements' crystals and molecules, whose runs had their own cutoff and k-meshes, with no correction. The electrons' responses are plain r²SCAN's. The spectrum is of independent electrons on a finer mesh, with the empty bands raised by HSE06's shift. Tauc's line is fitted where α is 30,000 to 200,000 per cm, and no gap is given where it ends well below the cells' lowest transitions. The index is at 633 nm, from ε∞ in a finite field, with that spectrum's dispersion.", "check_against_measurements": {"summary": "Against measurements on dense films and bulk glasses of oxides and oxynitrides, this method's mean error, and its root-mean-square error in a change, were: density 1% low and 5% (45 cases); Young's modulus 18% low and 21% (29 cases); index 1% high and 3% (34 cases); dielectric constant κ 3% low and 37% (76 cases); Tauc gap 13% low and 23% (31 cases, and 1 with no value). Over amorphous materials of all sorts, they were 1% high and 2% for 50 bond lengths, and 1% high and 13% for 53 coordination numbers. No formation energy or thermal conductivity was compared.", "properties": {"density": {"bar": "met", "least_change_taken_as_resolved": "12%"}, "Young's modulus": {"bar": "missed, with an error in a change of 21% (23% among films), against a bar of 11% and 64% for predicting no change", "least_change_taken_as_resolved": "26%"}, "refractive index": {"bar": "missed, with an error in a change of 4.1% among films, against a bar of 3.5% and 19% for predicting no change", "least_change_taken_as_resolved": "7%"}, "dielectric constant κ": {"bar": "missed, with an error in a change of 37% (45% among films), against a bar of 15% and 90% for predicting no change", "least_change_taken_as_resolved": "57%"}, "Tauc gap": {"bar": "missed, with an error in a change of 23%, against a bar of 9% and 39% for predicting no change", "least_change_taken_as_resolved": "26%"}, "mean bond length": {"bar": "missed, with an error in a change of 2.7% among films, against a bar of 2% and 22% for predicting no change", "least_change_taken_as_resolved": "4%"}, "mean coordination number": {"bar": "missed, with an error in a change of 13% (15% among films), against a bar of 10% and 69% for predicting no change", "least_change_taken_as_resolved": "17%"}}}, "atoms_in_the_cell": {"Mg": 15, "O": 63, "Si": 24}, "density_g_per_cm3": 2.464, "youngs_modulus_gpa": 79.939, "mean_coordination": 4.282, "mean_bond_length_angstrom": 1.798, "formation_energy_ev_per_atom": -2.969, "static_dielectric_constant": 5.455, "refractive_index": 1.525, "tauc_gap_ev": 5.851, "bulk_modulus_gpa": 54.145, "shear_modulus_gpa": 31.875, "electronic_dielectric_constant": 2.296, "hse06_gap_between_levels_at_gamma_ev": 5.203, "failures": [], "structure_from_the_learned_potential": {"cubic_cell_side_angstrom": 11.162, "positions_angstrom": {"Mg": [[10.409, 1.466, 8.093], [9.568, 0.325, 4.781], [2.448, 8.607, 7.461], [6.56, 7.738, 4.766], [10.185, 10.463, 10.641], [4.485, 9.515, 4.967], [0.836, 5.652, 3.178], [0.813, 8.854, 4.86], [7.899, 10.733, 8.906], [3.968, 6.734, 2.347], [9.646, 7.481, 4.253], [1.655, 8.893, 10.905], [0.582, 3.1, 1.429], [8.153, 7.684, 7.568], [0.024, 11.144, 2.166]], "O": [[8.04, 4.291, 5.86], [2.634, 8.362, 5.299], [2.754, 1.205, 10.286], [9.342, 0.88, 9.608], [10.827, 7.253, 2.639], [4.74, 0.145, 6.132], [3.884, 10.361, 3.146], [1.192, 2.405, 5.586], [8.301, 9.716, 10.529], [9.86, 0.672, 0.89], [4.724, 7.533, 4.142], [5.926, 6.158, 2.013], [6.046, 10.766, 8.431], [0.607, 9.231, 6.968], [9.961, 9.263, 5.18], [11.118, 9.414, 0.898], [7.911, 4.48, 2.177], [2.621, 10.385, 0.848], [5.042, 6.617, 8.715], [10.689, 4.655, 6.103], [6.688, 7.703, 11.05], [9.748, 2.53, 5.102], [1.055, 6.374, 7.47], [10.833, 2.809, 10.888], [6.87, 5.037, 11.004], [6.844, 9.571, 1.718], [2.831, 8.131, 1.745], [9.435, 3.014, 7.737], [9.022, 9.362, 7.845], [2.803, 5.452, 9.356], [6.539, 7.172, 6.637], [2.858, 8.037, 9.537], [0.226, 5.111, 9.579], [1.346, 1.343, 8.009], [0.877, 5.008, 1.124], [3.855, 6.35, 6.347], [0.946, 10.472, 9.711], [6.138, 4.736, 4.219], [0.368, 3.657, 3.35], [1.444, 1.397, 1.512], [9.574, 6.893, 6.693], [6.13, 0.597, 2.962], [3.248, 10.725, 8.299], [4.464, 9.0, 6.984], [5.704, 4.73, 6.919], [3.539, 2.343, 6.701], [0.005, 7.151, 11.13], [7.874, 6.682, 3.803], [8.876, 7.993, 1.23], [1.309, 9.843, 3.201], [2.741, 6.009, 3.782], [9.47, 5.202, 0.22], [4.433, 6.392, 0.03], [8.246, 2.774, 0.137], [10.079, 0.181, 6.687], [6.445, 9.594, 4.377], [11.11, 0.992, 3.78], [4.03, 1.646, 4.135], [8.588, 10.819, 3.319], [0.294, 6.826, 4.952], [1.681, 3.845, 7.747], [4.066, 1.3, 1.467], [5.993, 2.496, 5.676]], "Si": [[5.281, 6.281, 7.148], [7.088, 10.421, 3.121], [1.434, 5.194, 8.548], [7.054, 5.487, 3.095], [4.546, 0.731, 2.892], [6.476, 4.043, 5.679], [10.227, 9.721, 6.767], [4.75, 10.451, 7.607], [8.171, 4.319, 0.559], [2.618, 9.6, 2.327], [10.494, 7.957, 1.25], [11.053, 5.48, 11.109], [3.383, 6.973, 4.909], [0.089, 2.458, 4.377], [6.043, 6.316, 0.353], [10.977, 6.224, 6.369], [1.957, 2.499, 6.966], [7.681, 8.845, 0.545], [2.053, 0.316, 9.113], [3.744, 6.705, 9.701], [2.69, 0.872, 0.707], [9.448, 3.62, 6.303], [4.588, 1.696, 5.658], [9.58, 1.837, 10.98]]}}, "structure_relaxed_by_dft": {"cubic_cell_side_angstrom": 11.131, "positions_angstrom": {"Mg": [[10.379, 1.464, 8.045], [9.525, 0.329, 4.748], [2.41, 8.526, 7.424], [6.557, 7.718, 4.793], [10.168, 10.435, 10.581], [4.464, 9.469, 4.957], [0.828, 5.638, 3.158], [0.795, 8.84, 4.852], [7.861, 10.716, 8.898], [3.96, 6.714, 2.357], [9.608, 7.527, 4.101], [1.677, 8.896, 10.857], [0.577, 3.106, 1.407], [8.12, 7.652, 7.664], [0.031, 11.115, 2.145]], "O": [[8.035, 4.302, 5.833], [2.607, 8.321, 5.283], [2.754, 1.22, 10.243], [9.313, 0.879, 9.561], [10.855, 7.236, 2.588], [4.745, 0.118, 6.107], [3.878, 10.342, 3.144], [1.218, 2.404, 5.545], [8.283, 9.685, 10.511], [9.854, 0.669, 0.868], [4.719, 7.497, 4.152], [5.916, 6.141, 2.023], [6.018, 10.708, 8.425], [0.59, 9.213, 6.94], [9.884, 9.216, 5.172], [11.114, 9.392, 0.863], [7.897, 4.459, 2.174], [2.624, 10.372, 0.845], [5.026, 6.575, 8.723], [10.688, 4.664, 6.089], [6.706, 7.645, 11.013], [9.735, 2.537, 5.103], [1.148, 6.379, 7.412], [10.783, 2.835, 10.846], [6.792, 4.976, 10.975], [6.772, 9.528, 1.706], [2.826, 8.11, 1.742], [9.42, 3.03, 7.733], [8.967, 9.366, 7.836], [2.779, 5.425, 9.392], [6.535, 7.146, 6.656], [2.849, 8.019, 9.505], [0.192, 5.106, 9.483], [1.34, 1.356, 7.971], [0.835, 5.009, 1.077], [3.846, 6.311, 6.349], [0.942, 10.46, 9.672], [6.11, 4.712, 4.217], [0.365, 3.657, 3.323], [1.448, 1.412, 1.498], [9.613, 6.838, 6.984], [6.139, 0.6, 2.957], [3.233, 10.701, 8.261], [4.431, 8.944, 6.965], [5.697, 4.696, 6.924], [3.557, 2.322, 6.689], [11.071, 7.131, 11.032], [7.857, 6.66, 3.805], [8.858, 8.011, 1.293], [1.297, 9.828, 3.193], [2.713, 5.974, 3.781], [9.387, 5.195, 0.161], [4.406, 6.396, 0.065], [8.198, 2.74, 0.135], [10.042, 0.187, 6.642], [6.43, 9.563, 4.371], [11.064, 0.997, 3.753], [4.04, 1.658, 4.124], [8.592, 10.73, 3.27], [0.192, 6.854, 4.956], [1.72, 3.85, 7.704], [4.079, 1.316, 1.456], [6.019, 2.465, 5.676]], "Si": [[5.272, 6.249, 7.152], [7.068, 10.373, 3.105], [1.452, 5.19, 8.51], [7.036, 5.462, 3.098], [4.554, 0.738, 2.884], [6.472, 4.025, 5.678], [10.172, 9.692, 6.752], [4.729, 10.394, 7.586], [8.115, 4.287, 0.546], [2.613, 9.58, 2.324], [10.477, 7.94, 1.209], [10.976, 5.455, 11.019], [3.37, 6.932, 4.91], [0.094, 2.459, 4.358], [6.016, 6.283, 0.363], [10.945, 6.236, 6.402], [1.976, 2.5, 6.93], [7.653, 8.815, 0.555], [2.05, 0.33, 9.068], [3.728, 6.685, 9.7], [2.7, 0.889, 0.695], [9.44, 3.642, 6.298], [4.607, 1.675, 5.648], [9.546, 1.834, 10.934]]}}, "run_times": ["melt and quench on the learned potential PET-MAD-S 1.6 (with VASP's single points, to correct its pressure), 6 runs (99 to 102 atoms): 2,812 to 6,003 s each on 4 vCPUs (AMD EPYC, Intel Xeon).", "r²SCAN+rVV10 relaxation in VASP, 6 runs (99 to 102 atoms): 175 to 873 s each on 16 vCPUs (AMD EPYC, Intel Xeon).", "r²SCAN response to a field in VASP, 4 runs (99 to 102 atoms): 674 to 1,679 s each on 16 vCPUs (AMD EPYC, Intel Xeon).", "r²SCAN+rVV10 force constants in VASP, 4 runs (99 to 102 atoms): 388 to 684 s each on 16 vCPUs (AMD EPYC, Intel Xeon).", "r²SCAN+rVV10 elastic constants in VASP, 6 runs (99 to 102 atoms): 623 to 988 s each on 16 vCPUs (AMD EPYC, Intel Xeon).", "HSE06 levels in VASP, 4 runs (99 to 102 atoms): 75 to 143 s each on 16 vCPUs (AMD EPYC, Intel Xeon).", "r²SCAN optical spectrum in VASP, 4 runs (99 to 102 atoms): 360 to 747 s each on 16 vCPUs (AMD EPYC, Intel Xeon).", "r²SCAN response to a field in VASP (again, by damped steps, as the Born charges had missed their sum rule) (102 atoms): 1,156 s on 16 vCPUs (Intel Xeon)."]}